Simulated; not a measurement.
{"formula": "KUI6", "space_group": "C2/m", "property": "refractive index and optical absorption", "method": {"name": "r²SCAN+rVV10 by independent particles, moved to HSE06's gap, without excitons, local fields, phonons or spin–orbit coupling", "program": "dft", "known_error": "We have no test on magnets, and in our tests on 54 other crystals with direct gaps over 1.2 eV, it missed the refractive index measured below the gap by 3% on average."}, "notes": ["Spin–orbit coupling, which is left out, splits a partly filled f shell, and may change the gap and this spectrum markedly.", "The onsets share the error of HSE06's gap. We have no test on such magnets, and in our tests on four magnetic dioxides of actinides HSE06 missed the measured gap by 0.3 eV on average.", "The remaining notes are on the crystal's structure and ground state.", "A partly filled 5f shell has several states in r²SCAN, and a calculation can end in one that is up to 0.1 eV per atom above the lowest, with another gap and another ranking of the magnetic orders.", "The ground state's moments on uranium are the spins alone, without the orbital moments that spin–orbit coupling brings. The real moments on uranium, and their order, may be quite different, or they may vanish.", "r²SCAN puts the filled 5f levels of uranium too high and the empty ones too low, so the real gap may be much wider than r²SCAN's, as it was by 1.5 to 2 eV in our tests of three dioxides.", "r²SCAN+rVV10 can choose the wrong magnetic order, or give one to a crystal that really has none."], "values": {"refractive_index_at_long_wavelengths": 2.17, "electronic_permittivity": 4.73, "refractive_index_at_589_nm": 2.49, "refractive_index_at_589_nm_by_polarisation": {"at 20° from a": 2.29, "at 36° from c": 2.48, "along b": 2.71}, "birefringence_at_long_wavelengths": 0.047, "birefringence_at_589_nm": 0.425, "abbe_number": null, "onset_of_direct_absorption_at_1_per_μm_eV": 1.83, "onset_above_band_gap_eV": 0.12, "onset_of_direct_absorption_at_10_per_μm_eV": 2.05, "direct_absorption_at_589_nm_per_μm": 11, "efficiency_of_an_ideal_solar_cell_0.5_μm_thick_by_direct_absorption_percent": 24.8}, "structure": {"cell": {"a": 8.327, "b": 12.299, "c": 7.466, "beta": 105.88}, "sites": [["K", "2a", 0, 0, 0], ["U", "2d", 0, 0.5, 0.5], ["I", "4i", 0.2343, 0, 0.684], ["I", "8j", 0.1739, 0.3295, 0.7537]], "relaxed_in": "r²SCAN+rVV10", "starting_structure": "a calculated one from the Alexandria database"}, "ground_state": {"method": "r²SCAN+rVV10", "program": "dft", "energy_above_hull_meV_per_atom": 20, "magnetic_order": "antiferromagnetic"}, "notes_on_the_results": {"notes": ["Every transition is moved up by 0.63 eV, which makes the least direct gap 1.73 eV, as in HSE06. That is also its band gap, to within 0.02 eV.", "The transition across r²SCAN+rVV10's least direct gap is weak: its Kane energy 2|p|²/m is 0.02 eV, as a mean over polarisations. No transition at that point up to 3.0 eV higher has a mean Kane energy of 1 eV.", "Some polarisation reaches 1 per μm at 1.81 eV, and at 1.94 eV all of them do, a spread of 0.13 eV. The first polarisation lies at 26° from c and the last at 42° from a, 90° apart.", "Up to 9 eV, the mean ε₂, smoothed by 0.1 eV, has peaks of 3.4 at 2.6 eV and 4.2 at 5.4 eV.", "Light of 589 nm lies above the direct gap, so the index there is the real part of a complex one, which we haven't tested and which can change fast with the wavelength. The mean index doesn't rise from 656 nm to 486, where it is 2.61 and 2.45, so it has no Abbe number.", "Sunlight (AM1.5G) offers 22.3 mA/cm² above the band gap of 1.71 eV, of which a film 500 nm thick on a mirror, with no reflection at its front, absorbs 19.2. With only the radiative loss of a perfect absorber with that gap, a film's efficiency would be 24.8%.", "In a magnet one shift for all transitions is crude, and those within an ion's own shell, which colour many such crystals, are missing. Local fields would lower the index and the absorption most for light polarised perpendicular to its layers. In our tests on four layered semiconductors, that index less the one within the layers was 0.2 to 0.6 too high, so a large birefringence may be half the real one, and a small one many times too small or of the wrong sign. With uranium, spin–orbit coupling could lower the edge by anything from almost nothing to about 1.2 eV, and no value from this spectrum is corrected for that. If p, d or f levels of uranium and I form a band edge, spin–orbit coupling mixes them, which can brighten a weak or forbidden transition, though not one that parity forbids, and can shrink the spread between polarisations. r²SCAN+rVV10 misplaces the f levels of uranium, so the transitions from or to them are unreliable."]}, "run_times": {"this_property": ["HSE06 single point with band energies, 2 runs (16 atoms, 12 k-points, bands at 7 k-points, spin-polarised): 8.7 to 9.3 min each on 32 vCPUs (Intel Xeon).", "PBEsol+U single point, 2 runs (16 atoms, 4 k-points, spin-polarised): 34 s to 2.0 min each on 4 vCPUs (Intel Xeon).", "PBEsol+U search for the lowest filling of the orbitals (16 atoms, 4 k-points, spin-polarised, light settings): 2.7 min on 4 vCPUs (Intel Xeon).", "r²SCAN+rVV10 single point with independent-particle optics, 2 runs (16 atoms, 64 k-points, spin-polarised): 79 s (1 k-point for the optics, 54 empty bands) and 18 min (144 empty bands, k·p interpolation between the k-points) on 16 vCPUs (AMD EPYC).", "Together these used 15 vCPU-hours."]}}